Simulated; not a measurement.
{"film": "amorphous In–Zn oxide (In:Zn = 5:1)", "defect": "one H in an oxygen vacancy", "method": "Plane-wave PAW DFT in VASP 6.6.1, with the potentials In_d, Ga_d_GW, Zn, O and H, at 450 eV, in a periodic amorphous cell of about 72 metal atoms, made self-consistent at the one k-point (¼, ¼, ¼). Each run begins with a rough one in PBEsol, which in a charged cell gives a BRMIX warning, as it starts from neutral atoms. Every run is a single point at a structure that r²SCAN relaxed in our DFT code, in a cell that a learned potential had quenched. A defect's structure is a minimum from a search about one site. It needn't be the lowest there, nor its charge the stable one. The cell has one defect for about 100 O, and a uniform background cancels any charge. Its O are matched to the perfect film's by the least movement, which also names any vacant site, and a distance from the defect is from the nearest of that site and its H. r²SCAN and LAK are meta-GGAs, and HSE06 is a screened hybrid. A quadrupole coupling, as NMR sees it, is C_Q = eQV_zz/h, where V_zz is the largest principal value in size of the electric field gradient at the nucleus, with the atoms at rest and no spin. η is that tensor's asymmetry, from 0 to 1, and near 1 the sign of C_Q means little. Q is 2.85783 for ²H, −25.58 for ¹⁷O, 772 for ¹¹⁵In, 107 for ⁷¹Ga and 122 for ⁶⁷Zn, in mb (Pyykkö, Mol. Phys. 116, 1328, 2018), the last good to 8%. The cores are frozen, so their polarisation is left out. The atoms described are any H, any hydroxyl's O, the nearest metal to any H on metal and, where electrons are trapped, the nearby metal or pair of metals whose spheres gain most s electrons in r²SCAN. Beside an H, those must also match the metals that hold the electrons in our DFT code. If that leaves no O or no metal, the most changed one is added, which is that within 4 Å whose 1s level the defect moves most, up or down. In, Ga and Zn count as bonded to O within 2.65, 2.35 and 2.5 Å, and to H within 2.45, 2.2 and 2.25, and H to O within 1.3.", "film's_making": "The film is modelled by 7 cubic, periodic and stoichiometric cells of 174 atoms, with no surface and no hydrogen of their own. A learned potential cooled each from a melt, at 30 K/ps from 1,900 to 700 K, at no pressure. Most compositions were cooled more slowly, but those like this one then tend to crystallise. 1 more of this film's cells was dropped for beginning to crystallise. r²SCAN relaxed the cells to zero pressure, though a cube keeps a shear stress of about 1 GPa, and aged them: it put a vacancy (neutral, and +2) or a proton at each O, or a hydride beside each metal atom, relaxed, undid that and relaxed again, and kept any form that was over 0.04 eV lower with no O–O or metal–metal bond. A wider search can still find lower ones. A sputtered or ALD film isn't made so, and its structure may differ.", "known_errors": "Against PySCF's r²SCAN with all electrons in 11 small molecules, the gradients at In, Ga and Zn were on average 10 to 12% too small with the usual potentials, and 2 to 4% with semicore ones, which free the next s and p shells. With either they were about 4% too small at O, and 3% too large at H. In four cells of amorphous InGaZnO₄, semicore potentials raised In's by 10%, Ga's by 9% and Zn's by 4%. No value here is corrected for that. In five defects' cells with the usual potentials, a cutoff of 600 eV or four k-points moved an element's in r²SCAN by under 1% on average. No larger cell was tried, and no second code has repeated a film.", "lab_check": "Against seven measured couplings of Zn, Ga and O in crystalline oxides and hydroxides, r²SCAN's median miss was 20%, which misses our bar of 15%, LAK's 20% and HSE06's 18%. r²SCAN's were 20 to 26% too small at three Ga, 43% at the one Zn, and up to 17% too large at three O. With semicore potentials, which we tried afterwards, its median miss was 18%. We found none at In or H, or in a film.", "series": "Quadrupole couplings: single H atoms in oxygen vacancies in amorphous In–Zn oxide (In:Zn = 5:1)", "cell": {"name": "cell 3, site 108", "atoms_with_no_defect": "In60 Zn12 O102", "side_Å": 13.24, "film's_density_g/cm³": 6.63}, "charge": "+1", "hydrogen_is": "H on metal", "metals_about_the_vacant_site_in_the_perfect_film": "In3", "atoms_within_4_Å_of_the_defect_or_described_below,_by_their_numbers_in_this_cell,_xyz_in_Å": "the vacant site: -0.08 -0.12 0.02; H 173: 0.00 0.00 0.00; In 58: -1.84 0.63 -0.08; In 10: 1.50 -0.34 -1.25; In 39: 0.67 -0.79 1.92; O 73: -2.29 -1.46 0.35; O 164: 2.56 -0.56 0.79; O 83: 0.36 -2.76 1.12; O 91: 1.67 1.77 -1.60; O 115: -1.78 1.50 1.85; O 148: 0.99 -2.35 -1.68; O 129: 1.13 1.25 2.52; O 143: -1.21 2.45 -1.46; O 166: -2.45 -0.06 -2.10; O 72: -1.44 -1.16 2.85; O 88: 0.48 -0.02 -3.40; In 7: -0.49 -3.54 -0.88; In 15: 0.14 2.01 -3.03; In 34: -0.22 2.99 2.15; Zn 62: 2.99 1.24 1.82; In 42: -1.29 -1.14 -3.52; In 41: -1.95 -3.01 1.84; O 171: 3.45 -0.50 -1.85; In 32: -3.43 -1.84 -1.29", "nuclei": [{"nucleus": "²H of atom 173", "is": "an H on metal", "neighbours_(and_how_many_O_each_metal_has)": "In at 1.95 Å (5 O), In at 1.98 Å (5 O), In at 2.18 Å (5 O); nearest O at 2.74 and 2.74 Å", "C_Q_MHz": {"r²SCAN": 0.041, "LAK": 0.042, "HSE06": 0.042}, "η": {"r²SCAN": 0.87, "LAK": 0.88, "HSE06": 0.89}}, {"nucleus": "¹⁷O of atom 143", "is": "the most changed O within 4 Å", "neighbours_(and_how_many_O_each_metal_has)": "Zn at 2.03 Å (4 O), In at 2.12 Å (5 O), In at 2.20 Å (6 O), In at 2.38 Å (5 O)", "from_the_defect_Å": 3.1, "in_the_perfect_film": "Zn at 1.98 Å (4 O), In at 2.08 Å (5 O), In at 2.15 Å (6 O)", "moved_from_there_Å": 0.16, "in_the_perfect_film_in_r²SCAN": {"C_Q_MHz": 2.77, "η": 0.39}, "C_Q_MHz": {"r²SCAN": 1.17, "LAK": 1.09, "HSE06": 1.23}, "η": {"r²SCAN": 0.43, "LAK": 0.45, "HSE06": 0.54}}, {"nucleus": "¹¹⁵In of atom 58", "is": "the nearest metal to an H on metal", "neighbours": "O at 2.12, 2.17, 2.18, 2.22 and 2.38 Å; H at 1.95 Å; nearest metal In at 3.06 Å", "from_the_defect_Å": 1.92, "in_the_perfect_film": "O at 2.03, 2.13, 2.14, 2.24 and 2.25 Å; nearest metal In at 3.12 Å", "moved_from_there_Å": 0.26, "in_the_perfect_film_in_r²SCAN": {"C_Q_MHz": 288, "η": 0.68}, "C_Q_MHz": {"r²SCAN": 175, "LAK": 172, "HSE06": 184}, "η": {"r²SCAN": 0.19, "LAK": 0.19, "HSE06": 0.2}}], "other_atoms_within_4_Å": {"columns": "the atom (and its neighbours), its distance from the defect in Å, C_Q in MHz in the perfect film in r²SCAN, the same here in r²SCAN, LAK and HSE06, and η here in r²SCAN", "rows": ["In 10 (5 O and 1 H, was 6 O) 1.98 295 202 203 210 0.09", "In 39 (5 O and 1 H, was 6 O) 2.14 -269 231 228 243 0.49", "O 73 (In3, was In4) 2.61 2.30 4.11 3.71 4.43 0.46", "O 164 (In3Zn) 2.74 -3.08 3.05 2.80 3.32 0.97", "O 83 (In4) 2.89 4.83 4.85 4.59 5.07 0.11", "O 91 (In4) 2.91 2.77 -2.95 -2.75 -3.11 0.90", "O 115 (In4) 2.97 2.23 2.54 2.45 2.59 0.44", "O 148 (In3) 3.00 5.13 5.63 5.22 5.90 0.48", "O 129 (In3Zn) 3.03 1.88 1.30 1.30 1.28 0.26", "O 166 (In4) 3.18 2.54 1.92 -1.75 2.11 0.97", "O 72 (In4) 3.31 -2.38 -2.59 -2.53 -2.67 0.54", "O 88 (In4) 3.43 -1.59 -1.54 -1.49 -1.62 0.19", "In 7 (5 O) 3.56 -407 -416 -413 -441 0.36", "In 15 (5 O) 3.64 -132 84 83 90 0.90", "In 34 (5 O) 3.69 243 235 230 247 0.33", "Zn 62 (4 O) 3.72 -14.0 18.4 18.8 18.8 0.88", "In 42 (5 O) 3.87 -126 126 123 130 0.91", "In 41 (6 O) 3.89 174 171 169 180 0.84", "O 171 (In4) 3.95 2.23 -2.02 -1.86 -2.14 0.95", "In 32 (5 O) 3.98 241 264 260 276 0.59"]}, "run_times": ["r²SCAN ground state, with core levels and field gradients, in VASP, 2 runs (174 atoms): 604 to 691 s each on 16 vCPUs (AMD EPYC).", "LAK ground state, with core levels and field gradients, in VASP (174 atoms): 799 s on 16 vCPUs (AMD EPYC).", "HSE06 ground state, with core levels and field gradients, in VASP (174 atoms): 3,046 s on 16 vCPUs (AMD EPYC)."]}